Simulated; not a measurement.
{"formula": "SbB2O4F", "space_group": "P3_2", "property": "relaxed structure and formation energy", "method": {"name": "r²SCAN", "program": "dft", "known_error": "On oxides and halides in our tests, it missed measured formation enthalpies by 0.07 eV per atom and volumes by 1% on average. Its competing phases and elements may have used any of our builds. Put on one zero, their energies agreed within 0.13 meV per atom in nine of ten, but about one magnetic run in fifty ended in another state."}, "notes": ["A learned potential took the relaxation's first steps, and DFT finished it. No distortion of lower symmetry was looked for, except any that an order of spins or orbitals brings, so the crystal may be unstable against one.", "The values with spin–orbit coupling rest on a further run, with no atom moved. All the others leave it out.", "The hull is built from a list of measured and predicted phases of these elements, in the same method. Most of those were relaxed by a learned potential and then loosely by DFT, which in a few left the potential's cell as it was.", "A label such as B1 counts that element's sites, in the structure's order.", "Our list of phases has no other structure of this formula, so none was compared.", "The gap in r²SCAN is typically 20 to 30% too narrow, by our tests.", "With spin–orbit coupling a gap in r²SCAN is usually too narrow, so it needn't be nearer the real one than the gap without."], "structure": {"cell": {"a": 6.771, "c": 6.382}, "sites": [["Sb", "3a", 0.0338, 0.2754, 0], ["B", "3a", 0.0331, 0.3039, 0.4401], ["B", "3a", 0.5434, 0.3077, 0.993], ["O", "3a", 0.0711, 0.9003, 0.6349], ["O", "3a", 0.3132, 0.1435, 0.9247], ["O", "3a", 0.4546, 0.0521, 0.6129], ["O", "3a", 0.5547, 0.2884, 0.2202], ["F", "3a", 0.2252, 0.4737, 0.5441]], "relaxed_in": "r²SCAN", "before_relaxation": {"source": "a guess, made by putting other elements into another crystal's structure, and relaxing or resizing it with learned potentials", "space_group": "P3_2", "cell": {"a": 6.768, "c": 6.382}, "sites": [["Sb", "3a", 0.0354, 0.2765, 0], ["B", "3a", 0.0339, 0.3045, 0.4414], ["B", "3a", 0.5437, 0.3085, 0.9917], ["O", "3a", 0.0704, 0.8976, 0.6362], ["O", "3a", 0.3127, 0.1446, 0.9235], ["O", "3a", 0.454, 0.0489, 0.6138], ["O", "3a", 0.5569, 0.2874, 0.218], ["F", "3a", 0.2237, 0.4745, 0.5479]]}}, "values": {"formation_energy_eV_per_atom": -2.31, "energy_above_hull_meV_per_atom": 8, "cohesive_energy_eV_per_atom": 5.71, "band_gap_eV": 4.82, "gap_is_direct": false, "least_direct_gap_eV": 4.86, "density_g_per_cm3": 4.45, "volume_Å3_per_atom": 10.56, "magnetic_order": "none", "formation_energy_with_spin_orbit_eV_per_atom": -2.304, "band_gap_with_spin_orbit_eV": 4.68, "least_direct_gap_with_spin_orbit_eV": 4.75, "dimensions_of_bonding": 3, "is_polar": true, "nearest_neighbours_Å": {"B–F": 1.4, "B–O": 1.45, "Sb–O": 2.05}, "neighbours": {"Sb": "6 O at 2.05 to 2.81 Å [1 more O at 3.32 Å]", "B1": "1 F at 1.40 Å and 3 O (1 at 1.45, 1 at 1.48 and 1 at 1.49 Å)", "B2": "4 O (2 at 1.46, 1 at 1.47 and 1 at 1.49 Å)", "O1": "1 B at 1.48 Å and 2 Sb at 2.05 and 2.17 Å", "O2": "2 B at 1.45 and 1.46 Å (122° apart) and 2 Sb at 2.51 and 2.81 Å", "O3 and O4": "2 B at 1.46 to 1.49 Å (118 to 122° apart) and 1 Sb at 2.18 to 2.27 Å", "F": "1 B at 1.40 Å"}, "shortest_distances_of_other_pairs_Å": {"Sb–B": 2.82, "Sb–F": 3.04, "Sb–Sb": 3.72}, "lowest_mixture_of_other_formulas": [{"formula": "SbB3O6", "space_group": "C2", "share_of_atoms": 0.833, "formation_energy_eV_per_atom": -2.286, "structure_is_by_analogy": true}, {"formula": "SbF3", "space_group": "Ama2", "share_of_atoms": 0.167, "formation_energy_eV_per_atom": -2.482, "structure_is_from": "the Materials Project"}], "energy_above_that_mixture_meV_per_atom": 8}, "notes_on_the_results": {"notes": ["Through its 6 O, Sb shares edges with 2 Sb and 2 B, and corners with 6 B. Through its 3 O and 1 F, B1 shares an edge with 1 Sb, and corners with 3 Sb and 2 B (B–O–B 122°). Through its 4 O, B2 shares an edge with 1 Sb, and corners with 3 Sb and 4 B (B–O–B 118 to 122°).", "The formation energy is relative to rhombohedral Sb, α-rhombohedral B, O₂ molecules and F₂ molecules.", "The relaxed crystal is itself among the listed phases, one built by analogy with a form of BiB₂O₄F.", "No moments survive from a start with parallel spins.", "The band gap is indirect, from L to a point near k = (0.41, −0.3, 0.33). At their nearest, the two edges' k-points lie 0.25 Å⁻¹ apart. The least direct gap lies at L. Here k is in the reciprocal axes of the conventional cell."]}, "run_times": {"relaxation_and_ground_state": ["The learned potential PET-MAD, first guess at the structure, which DFT may not use (24 atoms): 14 s on 4 vCPUs (AMD EPYC).", "r²SCAN single point, 2 runs (24 atoms): 10 s (4×4×4 k-mesh, spin-polarised) and 10 s (150 k-points) on 16 vCPUs (AMD EPYC).", "r²SCAN single point (24 atoms, 3×3×3 k-mesh): 10 s on 4 vCPUs (AMD EPYC).", "r²SCAN relaxation (24 atoms, 4×4×4 k-mesh, 6 steps): 11 s on 16 vCPUs (AMD EPYC).", "r²SCAN single point with band energies, 2 runs (24 atoms, 4×4×4 k-mesh): 13 s (bands at 70 k-points) and 15 s (bands at 76 k-points) on 16 vCPUs (AMD EPYC).", "r²SCAN single point with band energies (24 atoms, 4×4×4 k-mesh, bands at 19 k-points): 22 s on 4 vCPUs (AMD EPYC).", "r²SCAN+SOC single point with band energies, 2 runs (24 atoms, 3×3×3 k-mesh): 15 s (with a search for the band edges over many further k-points) and 20 s (bands at 11 k-points) on 16 vCPUs (AMD EPYC).", "Together these used 28 vCPU-minutes."]}}